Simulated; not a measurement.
{"formula": "Al2SnO5", "space_group": "Cmcm", "property": "Seebeck coefficient against doping and temperature", "of": {"carriers": "electrons"}, "method": {"name": "Boltzmann equation at a constant relaxation time, on r²SCAN's bands with spin–orbit coupling", "program": "The DFT code and BoltzTraP2 26.3.1", "known_error": "In our only tests with gaps over 1 eV in r²SCAN, on three oxides and TiCoSb, whose gaps reach 2.2 eV, it fell short of all 14 measured coefficients, typically by a third. Our checks add no k-points between the lines that a note describes, so a value can occasionally be off by several times what they show, above all where many bands cross near an edge, as in a supercell."}, "notes": ["Each mass is that of one parabolic band with as many electrons and the same conductivity or Seebeck coefficient.", "The values without an axis are for grains of all orientations side by side.", "While one sign of carrier conducts, the coefficient depends on how the relaxation time changes with energy, and not on its length. The second set of values has scattering in proportion to the density of states, which in doped crystals missed measurements by more, nearly always falling short, and sometimes had the wrong sign.", "The highest power factor is sought among the dopings of 10¹⁷ to 10²¹ per cm³ that give the coefficient the carriers' own sign, and leave the Fermi level within 0.5 eV of the gap.", "Doping only moves the Fermi level in the static crystal's bands, which is crude at 10²¹ per cm³. Phonon drag and polarons are left out, and whether the crystal can be so doped or so heated isn't calculated.", "The remaining notes are on the crystal's structure and ground state.", "The gap in r²SCAN is typically 20 to 30% too narrow, by our tests."], "caution": "Some of these results are doubtful; see the notes after them.", "values": {"net_doping_per_cm3": [1e+18, 1e+19, 1e+20, 1e+21], "seebeck_coefficient_microvolt_per_K": {"300 K": [-378, -190, -58, null], "600 K": [-469, -274, -108, null], "900 K": [-523, -327, -148, null]}, "seebeck_coefficient_with_scattering_by_density_of_states_microvolt_per_K": {"300 K": [-332, -149, -34, null], "600 K": [-420, -227, -70, null], "900 K": [-471, -275, -102, null]}, "seebeck_coefficient_by_axis_microvolt_per_K": {"a": {"300 K": [-379, -190, -58, null], "600 K": [-470, -276, -109, null], "900 K": [-525, -329, -150, null]}, "b": {"300 K": [-378, -190, -57, null], "600 K": [-468, -274, -106, null], "900 K": [-522, -325, -146, null]}, "c": {"300 K": [-378, -190, -57, null], "600 K": [-469, -274, -108, null], "900 K": [-523, -327, -148, null]}}, "conductivity_over_relaxation_time_1e18_per_ohm_m_s": {"300 K": [0.068, 0.67, 6.2, null], "600 K": [0.065, 0.65, 6.1, null], "900 K": [0.062, 0.62, 5.9, null]}, "conductivity_over_relaxation_time_by_axis_1e18_per_ohm_m_s": {"a": {"300 K": [0.067, 0.66, 6.2, null], "600 K": [0.064, 0.64, 6.1, null], "900 K": [0.062, 0.62, 5.9, null]}, "b": {"300 K": [0.058, 0.57, 5.3, null], "600 K": [0.055, 0.55, 5.1, null], "900 K": [0.053, 0.52, 4.9, null]}, "c": {"300 K": [0.079, 0.78, 7.2, null], "600 K": [0.076, 0.75, 7.1, null], "900 K": [0.072, 0.72, 6.8, null]}}, "fermi_level_above_the_conduction_band_bottom_eV": {"300 K": [-0.05, 0.02, 0.18, null], "600 K": [-0.15, -0.02, 0.17, null], "900 K": [-0.28, -0.09, 0.14, null]}, "conductivity_mass_in_electron_masses": {"300 K": [0.42, 0.42, 0.45, null], "600 K": [0.43, 0.44, 0.46, null], "900 K": [0.45, 0.46, 0.48, null]}, "seebeck_mass_in_electron_masses": {"300 K": [0.41, 0.41, 0.42, null], "600 K": [0.41, 0.41, 0.42, null], "900 K": [0.42, 0.42, 0.43, null]}, "highest_power_factor_over_relaxation_time_1e10_W_per_m_K2_s": {"300 K": 2.6, "600 K": 7.2, "900 K": 13}, "doping_at_that_power_factor_per_cm3": {"300 K": 2e+19, "600 K": 6e+19, "900 K": 1e+20}, "seebeck_coefficient_at_that_power_factor_microvolt_per_K": {"300 K": -133, "600 K": -136, "900 K": -138}, "gap_of_these_bands_eV": 4.06}, "structure": {"cell": {"a": 3.637, "b": 9.571, "c": 10.057}, "sites": [["Al", "8f", 0, 0.1361, 0.0528], ["Sn", "4c", 0, 0.8133, 0.25], ["O", "4c", 0, 0.2226, 0.25], ["O", "8f", 0, 0.0435, 0.6097], ["O", "8f", 0, 0.3102, 0.5659]], "relaxed_in": "r²SCAN", "starting_structure": "a calculated one from the Alexandria database"}, "ground_state": {"method": "r²SCAN", "program": "dft", "energy_above_hull_meV_per_atom": 98, "magnetic_order": "none"}, "notes_on_the_results": {"notes": ["The bands have a gap of 4.06 eV, against a gap of 4.05 eV without spin–orbit coupling.", "Within 0.3 eV of their bottom, the conduction bands have minima at Γ (one valley).", "The sums count the calculated bands' states within 1.2 eV of the band edges, with BoltzTraP2's limit on the Fermi function's argument (fd._FD_XMAX) set to 60. For the second set, our script finds the mean squared velocity at each energy in bins of 0.005 meV, on up to eight randomly shifted k-meshes.", "BoltzTraP2 interpolated the bands from 987 k-points that symmetry leaves distinct, and misses further points near the edges by about 1 meV. The crystal's lattice planes lie up to 10.1 Å apart, so each k-point near a band edge was put on a line of 12 across the zone, at right angles to those planes. As a check, the sums were repeated with lines of half as many, and with a Fourier series that is smoother from one line to the next, each time with other random shifts. That changes the given tables of Seebeck coefficients and conductivities by 5% or less, with a coefficient's size taken as at least 86 μV/K and at most 500.", "A null Seebeck coefficient at one doping is where the Fermi level would lie over 0.5 eV beyond the gap, which wasn't calculated."]}, "run_times": {"this_property": ["r²SCAN+SOC single point with band energies, 3 runs (16 atoms, 80 k-points): from 17 s (bands at 56 k-points) to 37 s (bands at 217 k-points) on 16 vCPUs (AMD EPYC), summing to 77 s.", "r²SCAN+SOC single point with band energies, 3 runs (16 atoms, 80 k-points, bands at 224 k-points): 66 to 89 s each on 16 vCPUs (Intel Xeon), summing to 4.0 min.", "BoltzTraP2, band interpolation and Boltzmann transport, 3 runs (16 atoms, 14 bands): from 17 s to 57 s (both of those: 987 irreducible k-points) on 4 vCPUs, summing to 94 s.", "BoltzTraP2, band interpolation and search for valleys (16 atoms, 14 bands, 321 irreducible k-points): 3 s on 4 vCPUs (Intel Xeon).", "Together these used 92 vCPU-minutes."]}}